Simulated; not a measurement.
{"material": "amorphous Ba₀.₆Y₀.₄O₁.₂ on SiGe₃", "family": "amorphous insulators on silicon, germanium and other cubic channels", "design": {"channel": "SiGe3", "host": "Ba", "guest": "Y", "share": 0.4, "nitrogen": 0}, "what": "one periodic stack of amorphous Ba₀.₆Y₀.₄O₁.₂ and SiGe₃(001), with two interfaces", "formula": "Ba30Y20Ge64O76Si24", "method": "A stack is periodic, with two abrupt interfaces on SiGe₃(001), and has no native oxide, interlayer, hydrogen or fixed charge. The insulator has just enough extra anions to take the electrons of the faces' cut bonds. The channel is an unstrained, ordered cell of eight atoms, and not a random alloy. The insulator was melted and quenched between the faces by the learned potential PET-MAD, with every mass set to 25 u, under restraints that keep the channel whole, its back bonds free of anions, the anions apart and the film unpolarised. Then r²SCAN relaxed it for up to about eight steps at one k-point, with the channel's inner planes held, and lined up the two sides by the potentials at their atoms. The insulator's edges are medians over 6 cells of the glass alone, which PET-MAD quenched and r²SCAN relaxed. They are from PBE0 with 1/ε∞ of exact exchange, in one snapshot of PET-MAD's zero-point and 300 K vibrations. The channel's edges are HSE06's at r²SCAN's lattice, with the valence edge raised as spin–orbit coupling raises r²SCAN's. The code is our DFT code, but for the channel's lattice and spin–orbit shift and the glass's ε∞, which are VASP's.", "check_against_measurements": {"summary": "This method failed its check, against internal photoemission from one group on 12 channels and photoemission from seven groups on silicon. Between channels, a change in the insulator's conduction edge over the channel's valence edge was 0.68 eV off (root mean square), where 0.5 was allowed and predicting no change gives 0.70. A change of insulator was 0.69 eV off for electrons, against 0.64, and 0.87 for holes, against 0.92. Without silica, both were about twice as far off as predicting no change. Against internal photoemission, the conduction edges of insulators other than silica lay 0.5 eV too low on silicon, on average, and 0.5 eV too high on germanium. Barriers for holes were 0.7 eV too high on average, and Al₂O₃'s and HfO₂'s on silicon 0.9 to 2.3 eV too high. Nine of the alloy channels weren't compared, SiGe among them. The channel's gap, which the barrier for electrons subtracts, is unchecked, as are the density, the permittivity and the bonds.", "properties": {}}, "caveats": ["The potential feels no long-range field, and it sets where the ions near the interface end up, and so the interface's dipole. Melting eight pairs again in r²SCAN moved their mean barriers by up to 0.7 eV, and the standard errors leave that out.", "A stack has a gap if r²SCAN gives it over 0.3 eV at its one k-point. The others are averaged in, and the mean is unsound if they are the majority.", "By our own rule, a cell is partly crystallised if its cations' strongest Bragg peak is over half a perfect crystal's. Glassy ones have 0.15 to 0.4 of it, and some lie between.", "The hybrid's gaps of these glasses can miss those of real films by about 2 eV either way. Silica's is 9.9 eV against a measured 8.9 (Afanas'ev and Stesmans, 2000)."], "this_stack": {"electron_barrier_ev": 2.364, "hole_barrier_ev": 1.243, "r2scan_gap_at_one_k_point_ev": 0.061}, "mean_of_all_stacks": {"electron_barrier_ev": 1.89, "hole_barrier_ev": 1.717, "percent_with_a_gap": 70.0}, "partly_crystallised": false, "strongest_bragg_peak_of_the_cations": 0.207, "mean_atom_of_the_channel_faces": {"bonds_to_insulator_anions": 1.875, "bonds_to_insulator_cations": 0.0, "bonds_along_the_face": 0.125, "share_with_under_four_bonds": 0.0}, "largest_force_left_ev_angstrom": 0.064, "quench_ps": 13.8, "structure_from_learned_potential": {"lattice_angstrom": [[11.229, 0.0, 0.0], [0.0, 11.229, 0.0], [0.0, 0.0, 35.908]], "sites_fractional": [["Ge", 0.0241, 0.0255, 0.3884], ["Ge", 0.241, 0.2379, 0.385], ["Ge", 0.9822, 0.4958, 0.3872], ["Ge", 0.2716, 0.7658, 0.3893], ["Ge", 0.4893, 0.9928, 0.3875], ["Ge", 0.7753, 0.2741, 0.3865], ["Ge", 0.5539, 0.5495, 0.3932], ["Ge", 0.7127, 0.7169, 0.3906], ["Ge", 0.378, 0.1256, 0.347], ["Ge", 0.3861, 0.6204, 0.3531], ["Ge", 0.8816, 0.1292, 0.3485], ["Ge", 0.8638, 0.6276, 0.349], ["Si", 0.1263, 0.3824, 0.3504], ["Si", 0.1276, 0.8762, 0.3513], ["Si", 0.6285, 0.3886, 0.3523], ["Si", 0.6305, 0.875, 0.3522], ["Si", 0.2492, 0.9976, 0.3121], ["Si", 0.2534, 0.5024, 0.3139], ["Si", 0.7515, 0.0001, 0.3138], ["Si", 0.748, 0.4996, 0.3112], ["Ge", 0.0059, 0.257, 0.3113], ["Ge", 0.9999, 0.7528, 0.3137], ["Ge", 0.5063, 0.2587, 0.3133], ["Ge", 0.503, 0.754, 0.313], ["Ge", 0.1264, 0.1236, 0.2736], ["Ge", 0.3736, 0.3764, 0.2736], ["Ge", 0.1264, 0.6236, 0.2736], ["Ge", 0.3736, 0.8764, 0.2736], ["Ge", 0.6264, 0.1236, 0.2736], ["Ge", 0.8736, 0.3764, 0.2736], ["Ge", 0.6264, 0.6236, 0.2736], ["Ge", 0.8736, 0.8764, 0.2736], ["Ge", 0.0014, 0.9986, 0.2337], ["Ge", 0.2486, 0.2514, 0.2337], ["Ge", 0.0014, 0.4986, 0.2337], ["Ge", 0.2486, 0.7514, 0.2337], ["Ge", 0.5014, 0.9986, 0.2337], ["Ge", 0.7486, 0.2514, 0.2337], ["Ge", 0.5014, 0.4986, 0.2337], ["Ge", 0.7486, 0.7514, 0.2337], ["Ge", 0.3736, 0.1236, 0.1946], ["Ge", 0.3736, 0.6236, 0.1946], ["Ge", 0.8736, 0.1236, 0.1946], ["Ge", 0.8736, 0.6236, 0.1946], ["Si", 0.1264, 0.3764, 0.1946], ["Si", 0.1264, 0.8764, 0.1946], ["Si", 0.6264, 0.3764, 0.1946], ["Si", 0.6264, 0.8764, 0.1946], ["Si", 0.2486, 0.9986, 0.1564], ["Si", 0.2486, 0.4986, 0.1564], ["Si", 0.7486, 0.9986, 0.1564], ["Si", 0.7486, 0.4986, 0.1564], ["Ge", 0.0014, 0.2514, 0.1564], ["Ge", 0.0014, 0.7514, 0.1564], ["Ge", 0.5014, 0.2514, 0.1564], ["Ge", 0.5014, 0.7514, 0.1564], ["Ge", 0.1264, 0.1236, 0.1173], ["Ge", 0.3736, 0.3764, 0.1173], ["Ge", 0.1264, 0.6236, 0.1173], ["Ge", 0.3736, 0.8764, 0.1173], ["Ge", 0.6264, 0.1236, 0.1173], ["Ge", 0.8736, 0.3764, 0.1173], ["Ge", 0.6264, 0.6236, 0.1173], ["Ge", 0.8736, 0.8764, 0.1173], ["Ge", 0.0069, 0.9958, 0.0767], ["Ge", 0.2501, 0.2497, 0.0753], ["Ge", 0.0053, 0.4981, 0.0752], ["Ge", 0.2487, 0.7486, 0.076], ["Ge", 0.5053, 0.9985, 0.0755], ["Ge", 0.7501, 0.2487, 0.0756], ["Ge", 0.5071, 0.497, 0.0757], ["Ge", 0.7493, 0.7475, 0.0757], ["Ge", 0.3751, 0.1207, 0.0352], ["Ge", 0.3777, 0.6223, 0.0374], ["Ge", 0.8788, 0.1171, 0.0381], ["Ge", 0.8732, 0.6183, 0.0354], ["Si", 0.1362, 0.3798, 0.0346], ["Si", 0.1283, 0.8738, 0.0355], ["Si", 0.6361, 0.3781, 0.0342], ["Si", 0.6364, 0.88, 0.0358], ["Si", 0.2731, 0.9722, 0.9979], ["Si", 0.2811, 0.4845, 0.9966], ["Si", 0.7792, 0.9831, 0.997], ["Si", 0.7853, 0.4711, 0.9942], ["Ge", 0.9964, 0.2534, 0.9997], ["Ge", 0.9794, 0.7663, 0.9971], ["Ge", 0.4905, 0.2668, 0.9966], ["Ge", 0.4909, 0.7663, 0.9998], ["Ba", 0.8091, 0.2379, 0.9233], ["Ba", 0.7589, 0.5492, 0.7067], ["O", 0.5466, 0.0039, 0.6834], ["O", 0.7314, 0.213, 0.5096], ["O", 0.1211, 0.893, 0.8822], ["O", 0.285, 0.4595, 0.4849], ["O", 0.8306, 0.2918, 0.6855], ["O", 0.139, 0.9467, 0.7161], ["O", 0.2329, 0.0153, 0.9564], ["O", 0.8611, 0.3833, 0.6083], ["Ba", 0.7423, 0.0777, 0.706], ["Ba", 0.6604, 0.8682, 0.9186], ["O", 0.9079, 0.1297, 0.5729], ["Y", 0.0943, 0.0121, 0.7702], ["O", 0.7557, 0.7435, 0.4365], ["O", 0.3895, 0.3726, 0.6256], ["Ba", 0.2512, 0.7548, 0.926], ["O", 0.3776, 0.3799, 0.9849], ["O", 0.8766, 0.3856, 0.4045], ["O", 0.5439, 0.3804, 0.7088], ["Y", 0.5649, 0.8065, 0.6758], ["Ba", 0.97, 0.2923, 0.7416], ["O", 0.8732, 0.7375, 0.6138], ["O", 0.7531, 0.888, 0.8278], ["O", 0.1528, 0.5719, 0.5957], ["O", 0.2518, 0.7338, 0.4367], ["O", 0.026, 0.6682, 0.8646], ["Ba", 0.348, 0.5976, 0.6343], ["O", 0.9603, 0.6713, 0.6993], ["O", 0.4978, 0.004, 0.8882], ["O", 0.3361, 0.6491, 0.5334], ["Ba", 0.1178, 0.0728, 0.5416], ["O", 0.9132, 0.0515, 0.8827], ["O", 0.4927, 0.852, 0.6202], ["O", 0.3796, 0.879, 0.9852], ["O", 0.5622, 0.099, 0.7861], ["O", 0.0158, 0.8526, 0.8033], ["Ba", 0.7216, 0.5704, 0.83], ["O", 0.7246, 0.0502, 0.9617], ["O", 0.0248, 0.7072, 0.9543], ["Y", 0.8999, 0.2041, 0.6315], ["Y", 0.1932, 0.7889, 0.8298], ["O", 0.7283, 0.2041, 0.4267], ["O", 0.022, 0.1986, 0.9535], ["O", 0.1832, 0.3133, 0.5461], ["O", 0.4078, 0.7812, 0.7103], ["Y", 0.6684, 0.8378, 0.4927], ["O", 0.9304, 0.0334, 0.6638], ["O", 0.3239, 0.0799, 0.5851], ["Ba", 0.8205, 0.8116, 0.763], ["O", 0.5407, 0.4988, 0.8607], ["O", 0.2309, 0.5211, 0.6884], ["O", 0.1894, 0.8985, 0.5015], ["Ba", 0.0319, 0.7785, 0.4663], ["O", 0.2483, 0.5414, 0.957], ["Y", 0.3351, 0.9481, 0.4636], ["Y", 0.8603, 0.1221, 0.4694], ["O", 0.5293, 0.5223, 0.4407], ["Y", 0.1354, 0.0307, 0.6606], ["Ba", 0.1546, 0.3704, 0.9161], ["Ba", 0.0442, 0.7566, 0.5729], ["O", 0.6612, 0.6368, 0.7648], ["O", 0.0224, 0.2131, 0.4861], ["Ba", 0.6755, 0.714, 0.5868], ["O", 0.4116, 0.4075, 0.7875], ["O", 0.5988, 0.6167, 0.6571], ["O", 0.2694, 0.9413, 0.7981], ["Ba", 0.8213, 0.544, 0.473], ["Y", 0.2613, 0.254, 0.6029], ["O", 0.0104, 0.5827, 0.4253], ["Y", 0.9269, 0.8491, 0.8595], ["Y", 0.9172, 0.6, 0.9135], ["O", 0.3185, 0.1161, 0.6641], ["O", 0.0958, 0.2246, 0.6352], ["Y", 0.2086, 0.2807, 0.4795], ["O", 0.7511, 0.8433, 0.6953], ["O", 0.5099, 0.0409, 0.4326], ["Ba", 0.4542, 0.579, 0.7391], ["Ba", 0.0413, 0.4878, 0.824], ["O", 0.5193, 0.2379, 0.9483], ["Y", 0.7295, 0.0772, 0.5549], ["Ba", 0.6194, 0.3644, 0.6409], ["Ba", 0.3914, 0.8656, 0.5543], ["O", 0.4664, 0.8171, 0.4817], ["O", 0.5217, 0.7185, 0.9542], ["Ba", 0.5245, 0.245, 0.4654], ["O", 0.3615, 0.8975, 0.3979], ["O", 0.309, 0.2983, 0.4233], ["Ba", 0.3804, 0.0019, 0.73], ["O", 0.9547, 0.9804, 0.4287], ["O", 0.1741, 0.1909, 0.764], ["Y", 0.0897, 0.0552, 0.9104], ["O", 0.8201, 0.9662, 0.5008], ["O", 0.7965, 0.7196, 0.8884], ["O", 0.1389, 0.1274, 0.4033], ["O", 0.8394, 0.4022, 0.7871], ["Ba", 0.173, 0.7096, 0.7262], ["O", 0.0218, 0.578, 0.5157], ["O", 0.6452, 0.1414, 0.6091], ["O", 0.9422, 0.4223, 0.8906], ["Ba", 0.5265, 0.5047, 0.9286], ["Ba", 0.5018, 0.9119, 0.8242], ["Y", 0.9232, 0.8283, 0.6632], ["Ba", 0.314, 0.2171, 0.8187], ["Ba", 0.3228, 0.3194, 0.7022], ["O", 0.8699, 0.8781, 0.981], ["Ba", 0.0208, 0.5035, 0.6467], ["O", 0.345, 0.7162, 0.8618], ["O", 0.2289, 0.6305, 0.7941], ["Y", 0.1925, 0.5145, 0.5381], ["Y", 0.3632, 0.533, 0.8332], ["Y", 0.3826, 0.6268, 0.4761], ["Y", 0.4774, 0.0485, 0.6287], ["Ba", 0.9178, 0.3465, 0.5444], ["O", 0.7212, 0.6751, 0.5167], ["O", 0.881, 0.3626, 0.9851], ["O", 0.7504, 0.5182, 0.9532], ["O", 0.3251, 0.1287, 0.4867], ["Ba", 0.61, 0.3203, 0.7714], ["O", 0.6176, 0.9149, 0.5464], ["O", 0.2344, 0.4108, 0.8536], ["O", 0.2443, 0.163, 0.8927], ["Ba", 0.7828, 0.1062, 0.8213], ["O", 0.1049, 0.8666, 0.6314], ["O", 0.9039, 0.082, 0.7644], ["Y", 0.395, 0.1015, 0.9237]]}, "structure_after_r2scan": {"lattice_angstrom": [[11.229, 0.0, 0.0], [0.0, 11.229, 0.0], [0.0, 0.0, 35.908]], "sites_fractional": [["Ge", 0.0183, 0.0243, 0.3912], ["Ge", 0.2359, 0.2341, 0.3881], ["Ge", 0.9781, 0.4908, 0.3901], ["Ge", 0.2673, 0.7648, 0.3908], ["Ge", 0.485, 0.9895, 0.3908], ["Ge", 0.7696, 0.2726, 0.3888], ["Ge", 0.548, 0.5459, 0.3951], ["Ge", 0.7072, 0.7123, 0.3935], ["Ge", 0.3758, 0.1245, 0.3486], ["Ge", 0.3822, 0.6202, 0.3542], ["Ge", 0.8771, 0.128, 0.3503], ["Ge", 0.8624, 0.6276, 0.3506], ["Si", 0.124, 0.3797, 0.3516], ["Si", 0.1238, 0.8762, 0.3528], ["Si", 0.626, 0.3867, 0.3534], ["Si", 0.6282, 0.8733, 0.3539], ["Si", 0.2478, 0.9965, 0.3132], ["Si", 0.2515, 0.5006, 0.3146], ["Si", 0.7494, 0.9984, 0.3146], ["Si", 0.7476, 0.4988, 0.3124], ["Ge", 0.0032, 0.2544, 0.3125], ["Ge", 0.9991, 0.7516, 0.3143], ["Ge", 0.5046, 0.257, 0.3139], ["Ge", 0.5015, 0.7526, 0.314], ["Ge", 0.1264, 0.1236, 0.2736], ["Ge", 0.3736, 0.3764, 0.2736], ["Ge", 0.1264, 0.6236, 0.2736], ["Ge", 0.3736, 0.8764, 0.2736], ["Ge", 0.6264, 0.1236, 0.2736], ["Ge", 0.8736, 0.3764, 0.2736], ["Ge", 0.6264, 0.6236, 0.2736], ["Ge", 0.8736, 0.8764, 0.2736], ["Ge", 0.0014, 0.9986, 0.2337], ["Ge", 0.2486, 0.2514, 0.2337], ["Ge", 0.0014, 0.4986, 0.2337], ["Ge", 0.2486, 0.7514, 0.2337], ["Ge", 0.5014, 0.9986, 0.2337], ["Ge", 0.7486, 0.2514, 0.2337], ["Ge", 0.5014, 0.4986, 0.2337], ["Ge", 0.7486, 0.7514, 0.2337], ["Ge", 0.3736, 0.1236, 0.1946], ["Ge", 0.3736, 0.6236, 0.1946], ["Ge", 0.8736, 0.1236, 0.1946], ["Ge", 0.8736, 0.6236, 0.1946], ["Si", 0.1264, 0.3764, 0.1946], ["Si", 0.1264, 0.8764, 0.1946], ["Si", 0.6264, 0.3764, 0.1946], ["Si", 0.6264, 0.8764, 0.1946], ["Si", 0.2486, 0.9986, 0.1564], ["Si", 0.2486, 0.4986, 0.1564], ["Si", 0.7486, 0.9986, 0.1564], ["Si", 0.7486, 0.4986, 0.1564], ["Ge", 0.0014, 0.2514, 0.1564], ["Ge", 0.0014, 0.7514, 0.1564], ["Ge", 0.5014, 0.2514, 0.1564], ["Ge", 0.5014, 0.7514, 0.1564], ["Ge", 0.1264, 0.1236, 0.1173], ["Ge", 0.3736, 0.3764, 0.1173], ["Ge", 0.1264, 0.6236, 0.1173], ["Ge", 0.3736, 0.8764, 0.1173], ["Ge", 0.6264, 0.1236, 0.1173], ["Ge", 0.8736, 0.3764, 0.1173], ["Ge", 0.6264, 0.6236, 0.1173], ["Ge", 0.8736, 0.8764, 0.1173], ["Ge", 0.0043, 0.9965, 0.0781], ["Ge", 0.2486, 0.2509, 0.0762], ["Ge", 0.0027, 0.4992, 0.0763], ["Ge", 0.2477, 0.7493, 0.0775], ["Ge", 0.5028, 0.9993, 0.0765], ["Ge", 0.7487, 0.249, 0.0771], ["Ge", 0.5049, 0.4969, 0.0771], ["Ge", 0.7474, 0.7486, 0.077], ["Ge", 0.3702, 0.1192, 0.0365], ["Ge", 0.3749, 0.6222, 0.0396], ["Ge", 0.8738, 0.1159, 0.0402], ["Ge", 0.8682, 0.6181, 0.0373], ["Si", 0.1311, 0.38, 0.0361], ["Si", 0.1226, 0.8714, 0.0381], ["Si", 0.6305, 0.3752, 0.0365], ["Si", 0.6322, 0.879, 0.0377], ["Si", 0.2647, 0.9698, 0.0009], ["Si", 0.2772, 0.4852, 0.9994], ["Si", 0.7743, 0.9813, 0.9994], ["Si", 0.7767, 0.4696, 0.9977], ["Ge", 0.9891, 0.2532, 0.0026], ["Ge", 0.9765, 0.7636, 0.9997], ["Ge", 0.4857, 0.2645, 0.9988], ["Ge", 0.4866, 0.7659, 0.0022], ["Ba", 0.7995, 0.2422, 0.9248], ["Ba", 0.7363, 0.5522, 0.7021], ["O", 0.5206, 0.9964, 0.6851], ["O", 0.7162, 0.2064, 0.5122], ["O", 0.0949, 0.8859, 0.8861], ["O", 0.2718, 0.4494, 0.4874], ["O", 0.8065, 0.2841, 0.6867], ["O", 0.1124, 0.9409, 0.7172], ["O", 0.2201, 0.0114, 0.9599], ["O", 0.8343, 0.3733, 0.611], ["Ba", 0.7206, 0.066, 0.7042], ["Ba", 0.6435, 0.8756, 0.9177], ["O", 0.8857, 0.1212, 0.5761], ["Y", 0.0596, 0.0018, 0.7715], ["O", 0.7481, 0.7383, 0.4396], ["O", 0.3605, 0.3577, 0.6268], ["Ba", 0.2449, 0.7585, 0.9262], ["O", 0.3734, 0.3792, 0.9904], ["O", 0.8722, 0.382, 0.4068], ["O", 0.5104, 0.358, 0.7073], ["Y", 0.536, 0.8006, 0.6785], ["Ba", 0.9311, 0.2821, 0.7472], ["O", 0.8457, 0.7043, 0.6215], ["O", 0.7194, 0.8894, 0.835], ["O", 0.1252, 0.5583, 0.5961], ["O", 0.2445, 0.7294, 0.4378], ["O", 0.001, 0.6634, 0.8657], ["Ba", 0.3256, 0.59, 0.6324], ["O", 0.9394, 0.6639, 0.7044], ["O", 0.4591, 0.9877, 0.8941], ["O", 0.3244, 0.6362, 0.5363], ["Ba", 0.0921, 0.0551, 0.5418], ["O", 0.8922, 0.0531, 0.8864], ["O", 0.46, 0.8421, 0.623], ["O", 0.3698, 0.8746, 0.9907], ["O", 0.4925, 0.0993, 0.7919], ["O", 0.9795, 0.8503, 0.8066], ["Ba", 0.6973, 0.5431, 0.8311], ["O", 0.7175, 0.0483, 0.9648], ["O", 0.0187, 0.7019, 0.9574], ["Y", 0.8827, 0.1954, 0.6339], ["Y", 0.1569, 0.7787, 0.8316], ["O", 0.7188, 0.2071, 0.4293], ["O", 0.0118, 0.197, 0.9572], ["O", 0.1588, 0.3061, 0.547], ["O", 0.3933, 0.776, 0.718], ["Y", 0.6549, 0.8288, 0.4963], ["O", 0.907, 0.0222, 0.6645], ["O", 0.286, 0.065, 0.5884], ["Ba", 0.7832, 0.8061, 0.7675], ["O", 0.5123, 0.4992, 0.865], ["O", 0.2137, 0.5208, 0.6887], ["O", 0.1811, 0.8878, 0.5025], ["Ba", 0.022, 0.7745, 0.4664], ["O", 0.2479, 0.5422, 0.9597], ["Y", 0.3262, 0.9417, 0.4657], ["Y", 0.8427, 0.1145, 0.4717], ["O", 0.5173, 0.5172, 0.4421], ["Y", 0.1123, 0.0162, 0.6605], ["Ba", 0.1423, 0.3703, 0.9196], ["Ba", 0.002, 0.7384, 0.5749], ["O", 0.6515, 0.6095, 0.7658], ["O", 0.0049, 0.2024, 0.4893], ["Ba", 0.6474, 0.7016, 0.5904], ["O", 0.393, 0.4058, 0.7901], ["O", 0.5617, 0.6093, 0.6598], ["O", 0.2296, 0.9312, 0.7995], ["Ba", 0.8122, 0.5371, 0.4764], ["Y", 0.2321, 0.2446, 0.6022], ["O", 0.0049, 0.5742, 0.4288], ["Y", 0.897, 0.8466, 0.8621], ["Y", 0.9044, 0.601, 0.9158], ["O", 0.2919, 0.1004, 0.6671], ["O", 0.0751, 0.2192, 0.6383], ["Y", 0.1935, 0.2701, 0.4823], ["O", 0.7244, 0.8273, 0.6976], ["O", 0.5067, 0.0337, 0.4362], ["Ba", 0.4367, 0.5611, 0.7372], ["Ba", 0.0201, 0.4741, 0.8273], ["O", 0.5084, 0.2358, 0.9509], ["Y", 0.7074, 0.07, 0.557], ["Ba", 0.5925, 0.3479, 0.6408], ["Ba", 0.37, 0.8558, 0.5556], ["O", 0.4538, 0.8071, 0.4846], ["O", 0.5152, 0.7219, 0.9567], ["Ba", 0.5125, 0.2452, 0.467], ["O", 0.3562, 0.8961, 0.4005], ["O", 0.3025, 0.2905, 0.427], ["Ba", 0.3521, 0.9957, 0.7332], ["O", 0.9479, 0.9796, 0.4315], ["O", 0.1228, 0.1864, 0.7715], ["Y", 0.0688, 0.0497, 0.9126], ["O", 0.8049, 0.96, 0.5043], ["O", 0.7763, 0.7155, 0.8935], ["O", 0.1336, 0.1249, 0.4066], ["O", 0.8004, 0.3494, 0.8018], ["Ba", 0.154, 0.7034, 0.7286], ["O", 0.0046, 0.5765, 0.5172], ["O", 0.613, 0.13, 0.6098], ["O", 0.9288, 0.4183, 0.897], ["Ba", 0.5145, 0.5068, 0.9312], ["Ba", 0.4625, 0.904, 0.8279], ["Y", 0.9011, 0.8152, 0.6668], ["Ba", 0.2848, 0.2087, 0.8198], ["Ba", 0.2897, 0.3095, 0.6988], ["O", 0.8705, 0.8796, 0.9856], ["Ba", 0.0004, 0.4969, 0.6493], ["O", 0.3192, 0.717, 0.8617], ["O", 0.1909, 0.6178, 0.7978], ["Y", 0.1743, 0.5083, 0.5389], ["Y", 0.3391, 0.5303, 0.8342], ["Y", 0.3696, 0.6182, 0.4782], ["Y", 0.4459, 0.0381, 0.6309], ["Ba", 0.9014, 0.3349, 0.5468], ["O", 0.7095, 0.6679, 0.521], ["O", 0.8732, 0.3621, 0.9904], ["O", 0.7393, 0.5151, 0.9572], ["O", 0.3124, 0.1211, 0.4896], ["Ba", 0.5758, 0.298, 0.7702], ["O", 0.6015, 0.9036, 0.5497], ["O", 0.2124, 0.4107, 0.857], ["O", 0.2209, 0.1611, 0.8959], ["Ba", 0.7623, 0.1116, 0.8249], ["O", 0.0743, 0.8477, 0.6343], ["O", 0.8649, 0.0678, 0.7652], ["Y", 0.3723, 0.1052, 0.9267]]}, "definitions": "The barrier for holes is the channel's valence edge less the insulator's, and that for electrons is the insulator's conduction edge less the channel's. By our own rule, the glass's valence edge passes over one filled level for every 20 anions, which in oxides usually puts it 0.2 to 0.7 eV under the highest, and with nitrogen can put it further. Its conduction edge passes over up to as many empty levels that are spread over fewer than ten atoms.", "run_times": ["r²SCAN and HSE06 on the channel's crystal in our DFT code (8 atoms): 227 s on 16 vCPUs (AMD EPYC).", "melt, quench and vibrations of the glass with PET-MAD, 6 runs (88 atoms): 1,200 to 1,798 s each on 4 vCPUs (AMD EPYC).", "r²SCAN relaxation of the glass in our DFT code, 6 runs (88 atoms): 262 to 971 s each on 16 vCPUs (AMD EPYC, Intel Xeon).", "levels of the glass in our DFT code, once with HSE06 and twice with dielectric-dependent PBE0, 6 runs (88 atoms): 263 to 503 s each on 16 vCPUs (AMD EPYC, Intel Xeon).", "melt and quench of the insulator on the channel with PET-MAD, 10 runs (214 atoms): 664 to 1,320 s each on 16 vCPUs (AMD EPYC, Intel Xeon).", "r²SCAN relaxation of the stack in our DFT code, 10 runs (214 atoms): 333 to 560 s each on 16 vCPUs (AMD EPYC, Intel Xeon)."]}